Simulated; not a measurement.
{"material": "β-Al₀.₇₅In₀.₅Ga₀.₇₅O₃/β-AlGaO₃ on β-Ga₂O₃(−201)", "family": "junctions of β-Ga₂O₃'s alloys", "design": {"substrate": "beta-Ga2O3", "face": "-201", "first": "beta-Al0.75In0.5Ga0.75O3", "second": "beta-AlGaO3"}, "junction": "β-Al₀.₇₅In₀.₅Ga₀.₇₅O₃/β-AlGaO₃ on β-Ga₂O₃(−201)", "structure": "β-gallia", "substrate": "β-Ga₂O₃", "face": "(−201)", "method": {"program": "dft", "version": "0.2.0 for most permittivities and relaxations of superlattices", "settings": "PAW at 520 eV. Each layer is relaxed in r²SCAN as a strained bulk crystal. Its band edges are those of a dielectric-dependent hybrid, which is PBE0 with its share of exact exchange set once to the inverse of the layer's electronic permittivity in r²SCAN. r²SCAN adds the shifts from a finer k-mesh and from spin–orbit coupling. The potentials at the atoms of an r²SCAN superlattice line up the two layers, whose middles are held while the interfaces relax, and the barriers are the mean of its two interfaces'."}, "check_against_measurements": {"summary": "The barrier for electrons was compared with 10 measured junctions of β-(Al,Ga)₂O₃ on β-Ga₂O₃ (Bhuiyan et al., 2020, 2021 and 2023; Wakabayashi et al., 2018), each a valence offset from photoemission plus measured gaps, with up to 52% Al, which was rounded to eighths. Its mean error was 0.07 eV in a value and 0.12 eV in a change between two junctions, but nine of the ten come from one laboratory and are uncertain by 0.15 to 0.2 eV, and four are on (100), which isn't offered here since its calculated value depends by up to 0.2 eV on where the alloy's cell is cut. The barrier for holes, on which the type of alignment rests, failed its check, and the face's effect, alloys with In or more Al, other substrates and the gaps are unchecked.", "properties": {"barrier for electrons": {"bar": "met", "least_change_taken_as_resolved": "0.2 eV"}}, "failed": {"barrier for holes": "an error in a change of 0.133 eV, against a bar of 0.06 and 0.125 for predicting no change"}}, "warnings": "An alloy is one small ordered cell, the interfaces are undoped, and the atoms don't vibrate. Whether a layer could be grown, or would relax its strain, separate or take another structure, is untested.", "definitions": "The barrier for electrons is the second layer's conduction edge less the first's, and that for holes is the first's valence edge less the second's. Of the four methods, the last is the result, and the only one that the check against measurements speaks of. The substrate only sets the lattice in the plane. Strain is positive under tension, against a lattice that in an alloy is interpolated linearly between calculated ones.", "barriers_from_the_first_layer_into_the_second_eV": {"r²SCAN": {"electrons": 0.521, "holes": 0.377}, "HSE06": {"electrons": 0.546, "holes": 0.387}, "dielectric-dependent hybrid": {"electrons": 0.611, "holes": 0.475}, "that hybrid with spin–orbit coupling": {"electrons": 0.611, "holes": 0.474}}, "calculated_alignment": "straddling (type I)", "layers": [{"material": "β-Al₀.₇₅In₀.₅Ga₀.₇₅O₃", "is_an_ordered_model_of_an_alloy": true, "strains_along_the_cell_vectors_in_the_plane_percent": [-2.07, -1.46], "principal_strains_in_the_plane_percent": [-2.07, -1.46], "strain_along_the_growth_percent": 1.88, "mean_bonds_A": {"In–O": 2.128, "Al–O": 1.963, "Al–O in tetrahedra": 1.797, "Ga–O in tetrahedra": 1.835}, "electronic_permittivity_r2scan": 3.53, "share_of_exact_exchange": 0.283, "orbitals_of_the_edges_r2scan": {"valence": {"O 2p": 0.971, "Al 3p": 0.011}, "conduction": {"O 2s": 0.271, "O 2p": 0.115, "In 5s": 0.23, "In 5p": 0.02, "Al 3s": 0.089, "Al 3p": 0.005, "Ga 4s": 0.263, "Ga 4p": 0.007}}, "gap_eV": {"r²SCAN": 2.822, "HSE06": 3.907, "dielectric-dependent hybrid": 4.968, "that hybrid with spin–orbit coupling": 4.969}, "structure_before_relaxing_A": {"symbols": ["O", "O", "O", "O", "O", "O", "O", "O", "O", "O", "O", "O", "In", "Al", "In", "Al", "Al", "Ga", "Ga", "Ga"], "cell": [[14.736743, 0.0, 0.0], [0.0, 3.039, 0.0], [3.493066, 0.0, 4.76209]], "positions": [[3.307452, 0.0, 1.033373], [10.675824, 1.5195, 1.033373], [13.073655, 0.0, 1.04766], [5.705284, 1.5195, 1.04766], [8.235087, 0.0, 1.261954], [15.603459, 1.5195, 1.261954], [9.994722, 0.0, 3.500136], [2.626351, 1.5195, 3.500136], [5.156154, 0.0, 3.71443], [12.524526, 1.5195, 3.71443], [14.922358, 0.0, 3.728716], [7.553986, 1.5195, 3.728716], [5.031451, 0.0, 0.028573], [12.399823, 1.5195, 0.028573], [13.198358, 0.0, 4.733517], [5.829987, 1.5195, 4.733517], [14.755267, 0.0, 1.833405], [7.386895, 1.5195, 1.833405], [3.474543, 0.0, 2.928685], [10.842914, 1.5195, 2.928685]]}, "structure_after_relaxing_A": {"symbols": ["O", "O", "O", "O", "O", "O", "O", "O", "O", "O", "O", "O", "In", "Al", "In", "Al", "Al", "Ga", "Ga", "Ga"], "cell": [[14.736743, 0.0, 0.0], [0.0, 3.039, 0.0], [3.438924, 0.0, 4.799761]], "positions": [[3.089335, 0.0, 1.100746], [10.900705, 1.5195, 0.989196], [13.217814, 0.0, 0.923237], [5.623313, 1.5195, 1.286931], [8.135733, 0.0, 1.349342], [15.516596, 1.5195, 1.304509], [10.026063, 0.0, 3.420957], [2.610803, 1.5195, 3.532904], [5.0115, -0.0, 3.914418], [12.531622, 1.5195, 3.52075], [15.066749, -0.0, 3.648395], [7.290497, 1.5195, 3.801365], [4.980362, 0.0, 0.026144], [12.569222, 1.5195, -0.038814], [13.206, 0.0, 4.752281], [5.606332, 1.5195, 4.8824], [14.766999, -0.0, 1.838997], [7.291185, 1.5195, 1.963509], [3.436348, -0.0, 2.952761], [10.879495, 1.5195, 2.827583]]}}, {"material": "β-AlGaO₃", "is_an_ordered_model_of_an_alloy": true, "strains_along_the_cell_vectors_in_the_plane_percent": [1.9, 2.19], "principal_strains_in_the_plane_percent": [1.9, 2.19], "strain_along_the_growth_percent": -1.43, "mean_bonds_A": {"Al–O": 1.955, "Ga–O in tetrahedra": 1.854}, "electronic_permittivity_r2scan": 3.38, "share_of_exact_exchange": 0.296, "orbitals_of_the_edges_r2scan": {"valence": {"O 2p": 0.984, "Ga 3d": 0.009}, "conduction": {"O 2s": 0.307, "O 2p": 0.055, "Al 3s": 0.213, "Ga 4s": 0.422}}, "gap_eV": {"r²SCAN": 3.721, "HSE06": 4.841, "dielectric-dependent hybrid": 6.053, "that hybrid with spin–orbit coupling": 6.054}, "structure_before_relaxing_A": {"symbols": ["O", "O", "O", "O", "O", "O", "O", "O", "O", "O", "O", "O", "Al", "Al", "Al", "Al", "Ga", "Ga", "Ga", "Ga"], "cell": [[14.736743, 0.0, 0.0], [0.0, 3.039, 0.0], [3.330335, 0.0, 4.558076]], "positions": [[3.272139, 0.0, 0.989102], [10.640511, 1.5195, 0.989102], [13.037854, 0.0, 1.002777], [5.669483, 1.5195, 1.002777], [8.191964, 0.0, 1.20789], [15.560335, 1.5195, 1.20789], [9.875115, 0.0, 3.350186], [2.506743, 1.5195, 3.350186], [5.029224, 0.0, 3.555299], [12.397596, 1.5195, 3.555299], [14.794939, 0.0, 3.568973], [7.426567, 1.5195, 3.568973], [5.030475, 0.0, 0.027348], [12.398847, 1.5195, 0.027348], [13.036604, 0.0, 4.530727], [5.668232, 1.5195, 4.530727], [14.692616, 0.0, 1.754859], [7.324244, 1.5195, 1.754859], [3.374463, 0.0, 2.803217], [10.742835, 1.5195, 2.803217]]}, "structure_after_relaxing_A": {"symbols": ["O", "O", "O", "O", "O", "O", "O", "O", "O", "O", "O", "O", "Al", "Al", "Al", "Al", "Ga", "Ga", "Ga", "Ga"], "cell": [[14.736743, 0.0, 0.0], [0.0, 3.039, 0.0], [3.449676, 0.0, 4.547527]], "positions": [[3.325463, -0.0, 0.968839], [10.693835, 1.5195, 0.968839], [13.058429, -0.0, 0.946653], [5.690057, 1.5195, 0.946653], [8.270512, -0.0, 1.162664], [15.638884, 1.5195, 1.162664], [9.915907, -0.0, 3.384862], [2.547535, 1.5195, 3.384862], [5.12799, -0.0, 3.600874], [12.496362, 1.5195, 3.600874], [14.860956, -0.0, 3.578687], [7.492584, 1.5195, 3.578687], [5.008453, -0.0, 0.016292], [12.376825, 1.5195, 0.016292], [13.177966, -0.0, 4.531235], [5.809594, 1.5195, 4.531235], [14.737211, -0.0, 1.708095], [7.368839, 1.5195, 1.708095], [3.449208, -0.0, 2.839431], [10.81758, 1.5195, 2.839431]]}}], "superlattice": {"thicknesses_A": {"β-Al₀.₇₅In₀.₅Ga₀.₇₅O₃": 14.4, "β-AlGaO₃": 13.6}, "atoms_held": [1, 4, 7, 10, 13, 16, 19, 22, 25, 28, 31, 34, 37, 40, 43, 46, 49, 52, 55, 58, 61, 64, 67, 70, 73, 76, 79, 82, 85, 88, 91, 94, 97, 100, 103, 106, 109, 112, 115, 118], "structure_before_relaxing_A": {"symbols": ["O", "O", "O", "O", "O", "O", "O", "O", "O", "O", "O", "O", "O", "O", "O", "O", "O", "O", "O", "O", "O", "O", "O", "O", "O", "O", "O", "O", "O", "O", "O", "O", "O", "O", "O", "O", "In", "In", "In", "Al", "Al", "Al", "In", "In", "In", "Al", "Al", "Al", "Al", "Al", "Al", "Ga", "Ga", "Ga", "Ga", "Ga", "Ga", "Ga", "Ga", "Ga", "O", "O", "O", "O", "O", "O", "O", "O", "O", "O", "O", "O", "O", "O", "O", "O", "O", "O", "O", "O", "O", "O", "O", "O", "O", "O", "O", "O", "O", "O", "O", "O", "O", "O", "O", "O", "Al", "Al", "Al", "Al", "Al", "Al", "Al", "Al", "Al", "Al", "Al", "Al", "Ga", "Ga", "Ga", "Ga", "Ga", "Ga", "Ga", "Ga", "Ga", "Ga", "Ga", "Ga"], "cell": [[14.736743, 0.0, 0.0], [0.0, 3.039, 0.0], [5.929057, 0.0, 28.041864]], "positions": [[3.089335, 0.0, 1.100746], [6.528259, 0.0, 5.900507], [9.967183, 0.0, 10.700268], [10.900705, 1.5195, 0.989196], [14.339629, 1.5195, 5.788957], [3.04181, 1.5195, 10.588718], [13.217814, 0.0, 0.923237], [1.919995, 0.0, 5.722998], [5.358919, 0.0, 10.522759], [5.623313, 1.5195, 1.286931], [9.062237, 1.5195, 6.086692], [12.501161, 1.5195, 10.886453], [8.135733, 0.0, 1.349342], [11.574657, 0.0, 6.149103], [15.013581, 0.0, 10.948864], [0.779853, 1.5195, 1.304509], [4.218777, 1.5195, 6.10427], [7.657701, 1.5195, 10.904031], [10.026063, 0.0, 3.420957], [13.464987, 0.0, 8.220718], [16.903911, 0.0, 13.020479], [2.610803, 1.5195, 3.532904], [6.049727, 1.5195, 8.332665], [9.488651, 1.5195, 13.132426], [5.0115, 0.0, 3.914418], [8.450424, 0.0, 8.714179], [11.889348, 0.0, 13.51394], [12.531622, 1.5195, 3.52075], [15.970546, 1.5195, 8.320511], [4.672727, 1.5195, 13.120272], [15.066749, 0.0, 3.648395], [3.76893, 0.0, 8.448156], [7.207854, 0.0, 13.247917], [7.290497, 1.5195, 3.801365], [10.729421, 1.5195, 8.601126], [14.168345, 1.5195, 13.400887], [4.980362, 0.0, 0.026144], [8.419286, 0.0, 4.825905], [11.85821, 0.0, 9.625666], [18.498279, 1.5195, 28.00305], [1.271403, 1.5195, 4.760947], [4.710327, 1.5195, 9.560708], [13.206, 0.0, 4.752281], [16.644924, 0.0, 9.552042], [5.347105, 0.0, 14.351803], [5.606332, 1.5195, 4.8824], [9.045256, 1.5195, 9.682161], [12.48418, 1.5195, 14.481922], [14.766999, 0.0, 1.838997], [3.46918, 0.0, 6.638758], [6.908104, 0.0, 11.438519], [7.291185, 1.5195, 1.963509], [10.730109, 1.5195, 6.76327], [14.169033, 1.5195, 11.563031], [3.436348, 0.0, 2.952761], [6.875272, 0.0, 7.752522], [10.314196, 0.0, 12.552283], [10.879495, 1.5195, 2.827583], [14.318419, 1.5195, 7.627344], [3.0206, 1.5195, 12.427105], [13.642235, 0.0, 15.368122], [17.091911, 0.0, 19.915649], [5.804844, 0.0, 24.463176], [6.273864, 1.5195, 15.368122], [9.72354, 1.5195, 19.915649], [13.173216, 1.5195, 24.463176], [8.638458, 0.0, 15.345936], [12.088134, 0.0, 19.893463], [15.53781, 0.0, 24.44099], [16.006829, 1.5195, 15.345936], [4.719762, 1.5195, 19.893463], [8.169438, 1.5195, 24.44099], [3.850541, 0.0, 15.561947], [7.300217, 0.0, 20.109474], [10.749893, 0.0, 24.657001], [11.218913, 1.5195, 15.561947], [14.668589, 1.5195, 20.109474], [18.118265, 1.5195, 24.657001], [5.495936, 0.0, 17.784145], [8.945612, 0.0, 22.331672], [12.395288, 0.0, 26.879199], [12.864307, 1.5195, 17.784145], [16.313983, 1.5195, 22.331672], [19.763659, 1.5195, 26.879199], [15.444762, 0.0, 18.000157], [18.894438, 0.0, 22.547684], [7.607371, 0.0, 27.095211], [8.076391, 1.5195, 18.000157], [11.526067, 1.5195, 22.547684], [14.975743, 1.5195, 27.095211], [10.440985, 0.0, 17.97797], [13.890661, 0.0, 22.525497], [17.340337, 0.0, 27.073024], [17.809356, 1.5195, 17.97797], [6.522289, 1.5195, 22.525497], [9.971965, 1.5195, 27.073024], [15.325225, 0.0, 14.415575], [4.038158, 0.0, 18.963102], [7.487834, 0.0, 23.510629], [7.956854, 1.5195, 14.415575], [11.40653, 1.5195, 18.963102], [14.856206, 1.5195, 23.510629], [8.757995, 0.0, 18.930518], [12.207671, 0.0, 23.478045], [15.657347, 0.0, 28.025572], [16.126366, 1.5195, 18.930518], [19.576042, 1.5195, 23.478045], [8.288975, 1.5195, 28.025572], [10.31724, 0.0, 16.107378], [13.766916, 0.0, 20.654905], [17.216592, 0.0, 25.202432], [17.685611, 1.5195, 16.107378], [6.398544, 1.5195, 20.654905], [9.84822, 1.5195, 25.202432], [13.76598, 0.0, 17.238714], [17.215656, 0.0, 21.786241], [5.928589, 0.0, 26.333768], [6.397609, 1.5195, 17.238714], [9.847285, 1.5195, 21.786241], [13.296961, 1.5195, 26.333768]]}, "structure_after_relaxing_A": {"symbols": ["O", "O", "O", "O", "O", "O", "O", "O", "O", "O", "O", "O", "O", "O", "O", "O", "O", "O", "O", "O", "O", "O", "O", "O", "O", "O", "O", "O", "O", "O", "O", "O", "O", "O", "O", "O", "In", "In", "In", "Al", "Al", "Al", "In", "In", "In", "Al", "Al", "Al", "Al", "Al", "Al", "Ga", "Ga", "Ga", "Ga", "Ga", "Ga", "Ga", "Ga", "Ga", "O", "O", "O", "O", "O", "O", "O", "O", "O", "O", "O", "O", "O", "O", "O", "O", "O", "O", "O", "O", "O", "O", "O", "O", "O", "O", "O", "O", "O", "O", "O", "O", "O", "O", "O", "O", "Al", "Al", "Al", "Al", "Al", "Al", "Al", "Al", "Al", "Al", "Al", "Al", "Ga", "Ga", "Ga", "Ga", "Ga", "Ga", "Ga", "Ga", "Ga", "Ga", "Ga", "Ga"], "cell": [[14.736743, 0.0, 0.0], [0.0, 3.039, 0.0], [5.929057, 0.0, 28.041864]], "positions": [[3.121589, 0.0, 1.12575], [6.528259, 0.0, 5.900507], [9.965185, 0.0, 10.695331], [10.755391, 1.5195, 1.004072], [14.339629, 1.5195, 5.788957], [3.000237, 1.5195, 10.641539], [13.164513, 0.0, 1.019511], [1.919995, 0.0, 5.722998], [5.347003, 0.0, 10.506277], [5.765496, 1.5195, 1.263541], [9.062237, 1.5195, 6.086692], [12.50364, 1.5195, 10.898903], [8.375188, 0.0, 1.301443], [11.574657, 0.0, 6.149103], [14.982733, 0.0, 10.896011], [0.770743, 1.5195, 1.317149], [4.218777, 1.5195, 6.10427], [7.653567, 1.5195, 10.893186], [10.06671, 0.0, 3.495427], [13.464987, 0.0, 8.220718], [16.680042, 0.0, 13.084169], [2.609709, 1.5195, 3.533357], [6.049727, 1.5195, 8.332665], [9.509175, 1.5195, 13.124744], [5.019352, 0.0, 3.922932], [8.450424, 0.0, 8.714179], [11.987047, 0.0, 13.408796], [12.538171, 1.5195, 3.507181], [15.970546, 1.5195, 8.320511], [4.533573, 1.5195, 13.125911], [15.07429, 0.0, 3.663091], [3.76893, 0.0, 8.448156], [7.164063, 0.0, 13.200265], [7.332531, 1.5195, 3.744853], [10.729421, 1.5195, 8.601126], [14.329408, 1.5195, 13.405212], [5.014578, 0.0, 0.050504], [8.419286, 0.0, 4.825905], [11.869469, 0.0, 9.627038], [18.398011, 1.5195, 28.139959], [1.271403, 1.5195, 4.760947], [4.692449, 1.5195, 9.564231], [13.194928, 0.0, 4.753464], [16.644924, 0.0, 9.552042], [5.296878, 0.0, 14.315836], [5.618422, 1.5195, 4.873628], [9.045256, 1.5195, 9.682161], [12.635017, 1.5195, 14.345765], [14.757905, 0.0, 1.872159], [3.46918, 0.0, 6.638758], [6.893181, 0.0, 11.390576], [7.46914, 1.5195, 1.882786], [10.730109, 1.5195, 6.76327], [14.188434, 1.5195, 11.561802], [3.44539, 0.0, 2.981545], [6.875272, 0.0, 7.752522], [10.34948, 0.0, 12.532683], [10.862321, 1.5195, 2.84417], [14.318419, 1.5195, 7.627344], [2.839945, 1.5195, 12.503668], [13.609343, 0.0, 15.340727], [17.091911, 0.0, 19.915649], [5.79951, 0.0, 24.464503], [6.451566, 1.5195, 15.365948], [9.72354, 1.5195, 19.915649], [13.192914, 1.5195, 24.431692], [8.716981, 0.0, 15.230591], [12.088134, 0.0, 19.893463], [15.539241, 0.0, 24.468408], [15.920484, 1.5195, 15.292237], [4.719762, 1.5195, 19.893463], [8.151862, 1.5195, 24.430273], [3.638338, 0.0, 15.614083], [7.300217, 0.0, 20.109474], [10.757207, 0.0, 24.693528], [11.23875, 1.5195, 15.563969], [14.668589, 1.5195, 20.109474], [18.107453, 1.5195, 24.654617], [5.491214, 0.0, 17.742643], [8.945612, 0.0, 22.331672], [12.624854, 0.0, 26.826067], [12.875699, 1.5195, 17.789078], [16.313983, 1.5195, 22.331672], [19.738981, 1.5195, 26.870047], [15.450414, 0.0, 17.979906], [18.894438, 0.0, 22.547684], [7.495695, 0.0, 27.21111], [8.090662, 1.5195, 18.006059], [11.526067, 1.5195, 22.547684], [15.086962, 1.5195, 27.148217], [10.443148, 0.0, 17.969579], [13.890661, 0.0, 22.525497], [17.401511, 0.0, 27.122278], [17.794441, 1.5195, 18.011241], [6.522289, 1.5195, 22.525497], [9.780713, 1.5195, 27.054943], [15.267338, 0.0, 14.362571], [4.038158, 0.0, 18.963102], [7.47372, 0.0, 23.506018], [8.077994, 1.5195, 14.27233], [11.40653, 1.5195, 18.963102], [14.866845, 1.5195, 23.501278], [8.770014, 0.0, 18.931286], [12.207671, 0.0, 23.478045], [15.741977, 0.0, 28.079979], [16.121322, 1.5195, 18.945369], [19.576042, 1.5195, 23.478045], [8.128383, 1.5195, 28.16264], [10.33579, 0.0, 16.0841], [13.766916, 0.0, 20.654905], [17.23136, 0.0, 25.255191], [17.521032, 1.5195, 16.168664], [6.398544, 1.5195, 20.654905], [9.816615, 1.5195, 25.194022], [13.759716, 0.0, 17.207738], [17.215656, 0.0, 21.786241], [5.888963, 0.0, 26.344792], [6.428236, 1.5195, 17.233548], [9.847285, 1.5195, 21.786241], [13.483774, 1.5195, 26.272975]]}}, "run_times": ["r²SCAN relaxation of a strained layer in the DFT code (20 atoms): 34 s on 16 vCPUs (AMD EPYC).", "r²SCAN bands and permittivity of a strained layer in the DFT code (20 atoms): 53 s on 16 vCPUs (AMD EPYC).", "r²SCAN, HSE06, dielectric-dependent hybrid and spin–orbit levels of a strained layer in the DFT code (20 atoms): 96 s on 16 vCPUs (AMD EPYC).", "r²SCAN relaxation of a strained layer in the DFT code (20 atoms): 27 s on 16 vCPUs (AMD EPYC).", "r²SCAN bands and permittivity of a strained layer in the DFT code (20 atoms): 119 s on 16 vCPUs (AMD EPYC).", "r²SCAN, HSE06, dielectric-dependent hybrid and spin–orbit levels of a strained layer in the DFT code (20 atoms): 31 s on 16 vCPUs (AMD EPYC).", "r²SCAN relaxation of the superlattice (120 atoms): 127 s on 16 vCPUs (Intel Xeon)."]}